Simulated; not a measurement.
{"formula": "LaPd4Bi", "space_group": "F-43m", "property": "orbital make-up of the electronic states", "method": {"name": "r²SCAN, with Löwdin's projections of the states", "program": "our DFT code", "known_error": "In our tests on 61 crystals, our DFT code and VASP agreed within 0.05 eV on a centre and 1 point on a share nine times in ten, but another choice of orbitals often changes a share by 10 to 60% of itself, and typically moves a centre by 0.1 eV, or by 0.3 for an early metal's d and 0.7 for a metal's p."}, "notes": ["Our DFT code projects the states on free atoms' orbitals, made orthogonal by Löwdin's method, and our own script averages over energy, so counts and shares are approximate.", "A shell's centre is the mean energy of the middle 80% of its filled states, over all its element's atoms, and its marks are the means around their 10% and 90% points. Its count includes its share of the bonds, so a formally empty shell has one too.", "Energies are from the Fermi level, and states are counted down to −12 eV, or −17 for La 5d, Bi 6s and Bi 6p. A shell may have gaps between its marks, so its centre is a mean and needn't be a level. Weight in a distant band can pull a mark far out, and the centre too.", "Densities of states are of both spins, and are converged to about 5%, except beside narrow peaks and in dips. Those at the Fermi level are averaged over about 0.1 eV, so beside a steep edge they take in its tail.", "The rest of the states lies in shells that aren't named, such as most elements' outer s, or in no orbital, as between the atoms. Most metals' empty p shells aren't projected on, so their neighbours' counts and shares take in part of that weight.", "The d shell of La is wide enough to take in part of the neighbours' states, so its weight in the filled states and at the Fermi level can be too high.", "The f shell of La is empty in the free atom, so its count is mixed in from other states, and its weight in the filled states and at the Fermi level depends much on the projection.", "These states are calculated without spin–orbit coupling, which would split Bi 6p."], "caution": "The crystal's structure or ground state is in some doubt; see the notes after the results.", "structure": {"cell": {"a": 7.766}, "sites": [["La", "4a", 0, 0, 0], ["Pd", "16e", 0.625, 0.625, 0.625], ["Bi", "4c", 0.25, 0.25, 0.25]], "relaxed_in": "r²SCAN", "starting_structure": "a calculated one from the Alexandria database"}, "values": {"filled_shells": {"La 5d": {"electrons_per_atom": 2.1, "centre_eV": -2.89, "lower_mark_eV": -6.3, "upper_mark_eV": -0.6}, "La 4f": {"electrons_per_atom": 0.2, "centre_eV": -1.84, "lower_mark_eV": -4.2, "upper_mark_eV": -0.2}, "Pd 4d": {"electrons_per_atom": 9.3, "centre_eV": -2.7, "lower_mark_eV": -4.3, "upper_mark_eV": -1.1}, "Bi 6s": {"electrons_per_atom": 1.7, "centre_eV": -11.05, "lower_mark_eV": -11.6, "upper_mark_eV": -4.8}, "Bi 6p": {"electrons_per_atom": 3.1, "centre_eV": -3.3, "lower_mark_eV": -5.1, "upper_mark_eV": -0.3}}, "states_at_the_fermi_level_per_eV_per_atom": 1.22, "mean_states_per_eV_per_atom_in_ranges_from_the_fermi_level": {"−1.5 to 0 eV": 0.93, "−0.3 to 0 eV": 0.91, "0 to 0.3 eV": 1.05, "0 to 1.5 eV": 0.45}, "shares_at_the_fermi_level_percent": {"Pd 4d": 55, "Bi 6p": 23, "La 5d": 10, "La 4f": 2, "Bi 6s": 1, "the rest": 10}, "states_at_the_fermi_level_per_eV_per_atom_of_its_element": {"La 5d": 0.73, "La 4f": 0.17, "Pd 4d": 1.0, "Bi 6s": 0.039, "Bi 6p": 1.69}}, "ground_state": {"method": "r²SCAN", "program": "our DFT code", "energy_above_hull_meV_per_atom": 104, "magnetic_order": "ferromagnetic", "kind_of_order_is_decided_in_this_method": false}, "notes_on_the_results": {"notes": ["Within 1.5 eV of the Fermi level the density of states, per eV and atom and averaged over about 0.1 eV, is highest (1.89) at the lower end of that range. Within 1.5 eV of the Fermi level it is lowest (0.004) at +0.55 eV.", "The remaining notes are on the crystal's structure and ground state.", "The magnetic order is undecided, since the lowest states are too close to rank with confidence. DFT often gives a metal weak moments that the real one lacks, so this one's may not be real.", "The moments vanish in a run with spin–orbit coupling, so the magnetic order that is given may exist only without it."]}, "run_times": {"this_property": ["Our DFT code, r²SCAN single point with density of states (6 atoms, 8×8×8 k-mesh, 15×15×15 k-mesh for the density of states, spin-polarised): 18 s on 16 vCPUs (AMD EPYC)."]}}